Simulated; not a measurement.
{"formula": "Ca3Fe3SbSi2O14", "space_group": "P321", "property": "infrared spectrum", "method": {"name": "r²SCAN+U (U = 2.5 eV on Fe), from the harmonic vibrations at Γ and the Born charges, with those charges from Berry phases, and with the electronic permittivity in HSE06", "program": "dft", "known_error": "In our tests of r²SCAN on 200 measured infrared and Raman lines of 41 crystals, half of the frequencies were within 1.6% and nine in ten within 7%, soft ones worst, but no intensity was compared with a measurement; none of those tests was on a magnet."}, "notes": ["In our tests HSE06's electronic permittivity was 5% below the measured one in MnO, and 7 to 25% below PBEsol+U's in four oxides.", "By symmetry, the optical modes are 10A1, seen in Raman spectra alone; 12A2, seen in infrared spectra alone; and 22E, seen in both Raman and infrared spectra.", "Only a few kinds of bond are examined in naming a mode's motion, so it may also stretch others.", "The magnetic order has less symmetry than the atoms, and the modes are averaged over its domains, so any splitting that it causes is left out.", "The lines are at their harmonic, transverse frequencies, and a negative one is imaginary. Stability away from Γ wasn't calculated. Intensities are areas, averaged over directions and for a mole of the formula as it's written. A relative one has the largest as 100, and is null where symmetry forbids the line. Brackets give the direction of the field that is absorbed. Only the main shares of the kinetic energy are given.", "The values leave out spin–orbit coupling.", "The remaining notes are on the crystal's structure and ground state.", "In our tests on oxides, the gap in r²SCAN with a U missed measured ones by 0.5 eV on average, and was about as often too wide as too narrow.", "r²SCAN+U can choose the wrong magnetic order, or give one to a crystal that really has none."], "caution": "Some of these results are doubtful; see the notes after them.", "structure": {"cell": {"a": 8.125, "c": 5.078}, "sites": [["Ca", "3e", 0.4268, 0, 0], ["Fe", "3f", 0.7499, 0, 0.5], ["Sb", "1a", 0, 0, 0], ["Si", "2d", "1/3", "2/3", 0.4467], ["O", "2d", "1/3", "2/3", 0.762], ["O", "6g", 0.0784, 0.2227, 0.7673], ["O", "6g", 0.1548, 0.6766, 0.3099]], "relaxed_in": "r²SCAN+U (U = 2.5 eV on Fe)", "starting_structure": "a calculated one from the Materials Cloud three-dimensional crystals database, as copied in the data set Massive Atomic Diversity"}, "values": {"infrared_active_lines": 34, "strongest_line_cm-1": 849, "its_intensity_km_per_mol": 2720, "total_intensity_km_per_mol": 17014, "highest_polar_longitudinal_frequency_cm-1": 1018, "lines": [{"frequency_cm-1": -15, "symmetry": "A2 (∥ c)", "relative_intensity": 9, "raman_active": false, "kinetic_energy": "O 78%, Ca 20%", "motion": "turns SiO₄ groups"}, {"frequency_cm-1": 24, "symmetry": "E (⊥ c)", "relative_intensity": 28, "raman_active": true, "kinetic_energy": "Ca 65%, O 28%"}, {"frequency_cm-1": 75, "symmetry": "A2 (∥ c)", "relative_intensity": 1, "raman_active": false, "kinetic_energy": "O 57%, Fe 18%"}, {"frequency_cm-1": 87, "symmetry": "E (⊥ c)", "relative_intensity": 1, "raman_active": true, "kinetic_energy": "Fe 50%, O 34%"}, {"frequency_cm-1": 129, "symmetry": "E (⊥ c)", "relative_intensity": 2, "raman_active": true, "kinetic_energy": "O 42%, Ca 30%, Fe 27%"}, {"frequency_cm-1": 129, "symmetry": "A2 (∥ c)", "relative_intensity": 5, "raman_active": false, "kinetic_energy": "Ca 55%, O 27%, Fe 17%"}, {"frequency_cm-1": 153, "symmetry": "E (⊥ c)", "relative_intensity": 3, "raman_active": true, "kinetic_energy": "O 43%, Sb 22%, Ca 18%"}, {"frequency_cm-1": 155, "symmetry": "A1", "relative_intensity": null, "raman_active": true, "kinetic_energy": "O 33%, Ca 30%, Fe 26%"}, {"frequency_cm-1": 156, "symmetry": "E (⊥ c)", "relative_intensity": 0, "raman_active": true, "kinetic_energy": "O 62%"}, {"frequency_cm-1": 187, "symmetry": "A1", "relative_intensity": null, "raman_active": true, "kinetic_energy": "O 72%"}, {"frequency_cm-1": 191, "symmetry": "A2 (∥ c)", "relative_intensity": 0, "raman_active": false, "kinetic_energy": "Ca 40%, O 24%, Fe 17%"}, {"frequency_cm-1": 211, "symmetry": "E (⊥ c)", "relative_intensity": 0, "raman_active": true, "kinetic_energy": "O 46%, Ca 36%"}, {"frequency_cm-1": 220, "symmetry": "A1", "relative_intensity": null, "raman_active": true, "kinetic_energy": "O 59%, Ca 33%"}, {"frequency_cm-1": 224, "symmetry": "E (⊥ c)", "relative_intensity": 37, "raman_active": true, "kinetic_energy": "Ca 62%, O 32%"}, {"frequency_cm-1": 245, "symmetry": "E (⊥ c)", "relative_intensity": 9, "raman_active": true, "kinetic_energy": "Fe 62%, O 22%"}, {"frequency_cm-1": 251, "symmetry": "A2 (∥ c)", "relative_intensity": 5, "raman_active": false, "kinetic_energy": "Fe 54%, Ca 19%, O 18%"}, {"frequency_cm-1": 256, "symmetry": "A1", "relative_intensity": null, "raman_active": true, "kinetic_energy": "O 55%, Ca 32%"}, {"frequency_cm-1": 270, "symmetry": "E (⊥ c)", "relative_intensity": 4, "raman_active": true, "kinetic_energy": "O 74%, Fe 25%"}, {"frequency_cm-1": 296, "symmetry": "E (⊥ c)", "relative_intensity": 1, "raman_active": true, "kinetic_energy": "O 51%, Ca 25%, Sb 16%"}, {"frequency_cm-1": 300, "symmetry": "A2 (∥ c)", "relative_intensity": 12, "raman_active": false, "kinetic_energy": "O 43%, Ca 37%"}, {"frequency_cm-1": 306, "symmetry": "E (⊥ c)", "relative_intensity": 3, "raman_active": true, "kinetic_energy": "O 77%"}, {"frequency_cm-1": 328, "symmetry": "E (⊥ c)", "relative_intensity": 8, "raman_active": true, "kinetic_energy": "O 77%"}, {"frequency_cm-1": 335, "symmetry": "A2 (∥ c)", "relative_intensity": 27, "raman_active": false, "kinetic_energy": "Sb 37%, O 30%, Fe 23%"}, {"frequency_cm-1": 355, "symmetry": "A1", "relative_intensity": null, "raman_active": true, "kinetic_energy": "O 52%, Fe 41%"}, {"frequency_cm-1": 437, "symmetry": "E (⊥ c)", "relative_intensity": 54, "raman_active": true, "kinetic_energy": "O 77%, Si 16%", "motion": "bends SiO₄ groups"}, {"frequency_cm-1": 449, "symmetry": "E (⊥ c)", "relative_intensity": 0, "raman_active": true, "kinetic_energy": "O 84%", "motion": "bends SiO₄ groups"}, {"frequency_cm-1": 489, "symmetry": "E (⊥ c)", "relative_intensity": 0, "raman_active": true, "kinetic_energy": "O 95%"}, {"frequency_cm-1": 534, "symmetry": "E (⊥ c)", "relative_intensity": 62, "raman_active": true, "kinetic_energy": "O 77%"}, {"frequency_cm-1": 537, "symmetry": "A2 (∥ c)", "relative_intensity": 13, "raman_active": false, "kinetic_energy": "O 74%, Fe 21%", "motion": "stretches Fe–O"}, {"frequency_cm-1": 553, "symmetry": "E (⊥ c)", "relative_intensity": 0, "raman_active": true, "kinetic_energy": "O 66%, Si 22%", "motion": "bends SiO₄ groups"}, {"frequency_cm-1": 562, "symmetry": "A1", "relative_intensity": null, "raman_active": true, "kinetic_energy": "O 97%"}, {"frequency_cm-1": 592, "symmetry": "E (⊥ c)", "relative_intensity": 12, "raman_active": true, "kinetic_energy": "O 82%", "motion": "stretches Fe–O"}, {"frequency_cm-1": 605, "symmetry": "A2 (∥ c)", "relative_intensity": 43, "raman_active": false, "kinetic_energy": "O 76%", "motion": "bends SiO₄ groups"}, {"frequency_cm-1": 610, "symmetry": "A2 (∥ c)", "relative_intensity": 54, "raman_active": false, "kinetic_energy": "O 88%", "motion": "stretches Sb–O"}, {"frequency_cm-1": 612, "symmetry": "A1", "relative_intensity": null, "raman_active": true, "kinetic_energy": "O 81%", "motion": "bends SiO₄ groups"}, {"frequency_cm-1": 627, "symmetry": "E (⊥ c)", "relative_intensity": 46, "raman_active": true, "kinetic_energy": "O 81%", "motion": "stretches Fe–O"}, {"frequency_cm-1": 696, "symmetry": "E (⊥ c)", "relative_intensity": 0, "raman_active": true, "kinetic_energy": "O 91%", "motion": "stretches Fe–O"}, {"frequency_cm-1": 734, "symmetry": "A1", "relative_intensity": null, "raman_active": true, "kinetic_energy": "O 97%", "motion": "stretches Sb–O and Fe–O"}, {"frequency_cm-1": 849, "symmetry": "E (⊥ c)", "relative_intensity": 100, "raman_active": true, "kinetic_energy": "O 62%, Si 38%", "motion": "stretches Si–O antisymmetrically"}, {"frequency_cm-1": 869, "symmetry": "A2 (∥ c)", "relative_intensity": 4, "raman_active": false, "kinetic_energy": "O 97%", "motion": "stretches Si–O symmetrically"}, {"frequency_cm-1": 873, "symmetry": "A1", "relative_intensity": null, "raman_active": true, "kinetic_energy": "O 97%", "motion": "stretches Si–O symmetrically"}, {"frequency_cm-1": 905, "symmetry": "E (⊥ c)", "relative_intensity": 44, "raman_active": true, "kinetic_energy": "O 64%, Si 35%", "motion": "stretches Si–O antisymmetrically"}, {"frequency_cm-1": 981, "symmetry": "A2 (∥ c)", "relative_intensity": 37, "raman_active": false, "kinetic_energy": "O 55%, Si 45%", "motion": "stretches Si–O antisymmetrically"}, {"frequency_cm-1": 983, "symmetry": "A1", "relative_intensity": null, "raman_active": true, "kinetic_energy": "O 56%, Si 44%", "motion": "stretches Si–O antisymmetrically"}]}, "ground_state": {"method": "r²SCAN+U", "program": "dft", "energy_above_hull_meV_per_atom": 42, "magnetic_order": "ferrimagnetic", "kind_of_order_is_decided_in_this_method": false}, "notes_on_the_results": {"notes": ["The Born charges, as means over directions and each element's atoms, are 2.57 for Ca, 3.07 for Fe, 4.58 for Sb, 3.24 for Si and −2.00 for O. A line's dipole needn't follow from the mean Born charges, since their principal values run from 3.79 to 6.16 for Sb and from −3.01 to −1.33 for O.", "The lowest vibration at Γ, at 15i cm⁻¹, is too near zero to tell whether the crystal would distort.", "The remaining notes are on the crystal's structure and ground state.", "The magnetic order is undecided, since most of the net moment is that of Fe spins, alone or in chains or layers, on which the other spins' couplings largely cancel, and no order was obtained that differs only in that these alternate.", "A non-collinear magnetic order, of which none was calculated, is likely to be lower."]}, "run_times": {"this_property": ["r²SCAN+U finite-difference Γ-point phonons with their ground state (23 atoms, 36 k-points, spin-polarised): 24 min on 16 vCPUs (AMD EPYC).", "r²SCAN+U single point with Berry-phase polarisation, 70 runs (23 atoms, 45 k-points, spin-polarised): 66 s to 2.0 min each on 16 vCPUs (AMD EPYC), summing to 89 min.", "HSE06 single point (23 atoms, 9 k-points, spin-polarised): 30 s on 16 vCPUs (AMD EPYC).", "HSE06 DFPT permittivity and Born charges with their ground state (23 atoms, 9 k-points, spin-polarised): 7.3 min on 16 vCPUs (AMD EPYC).", "Together these used 32 vCPU-hours."]}}